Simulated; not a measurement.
{"formula": "MnPt5Zn6", "space_group": "Cmmm", "property": "plasma frequency and Fermi velocity", "method": {"name": "r²SCAN", "program": "The DFT code and BoltzTraP2 26.3.1", "known_error": "In our tests on 28 metals, its plasma frequencies missed the measured ones by 13% in the median and were mostly too high, most of all in the magnets Fe and FeSn, at 1.7 and 2.6 times the measured."}, "notes": ["BoltzTraP2 interpolated the bands from 1884 irreducible k-points. The sums over the Fermi surface are at 300 K, without spin–orbit coupling. The plasma frequency is Drude's, unscreened. All electrons are taken to have one mean free path λ, which isn't calculated. Correlations that make electrons heavier are left out.", "These are the figures of the magnetic order that is given, and can change much with that order.", "The remaining notes are on the crystal's structure and ground state.", "r²SCAN can give a metal moments that are too large, or that the real one lacks, and can choose the wrong order."], "structure": {"cell": {"a": 3.976, "b": 12.054, "c": 7.113}, "sites": [["Mn", "2a", 0, 0, 0], ["Pt", "2d", 0, 0, 0.5], ["Pt", "4i", 0, 0.342, 0], ["Pt", "4j", 0, 0.3328, 0.5], ["Zn", "4l", 0, 0.5, 0.2585], ["Zn", "8n", 0, 0.1701, 0.2511]], "relaxed_in": "r²SCAN", "starting_structure": "a calculated one from the Alexandria database"}, "values": {"plasma_frequency_eV": 4.72, "rms_fermi_velocity_1e5_m_per_s": 6.94, "resistivity_times_mean_free_path_1e-16_ohm_m2": 16.4, "lowest_plasma_frequency_eV": 3.58, "highest_plasma_frequency_eV": 5.61, "resistivity_times_mean_free_path_along_best_axis_1e-16_ohm_m2": 12.2, "resistivity_times_mean_free_path_along_worst_axis_1e-16_ohm_m2": 25.3}, "ground_state": {"method": "r²SCAN", "program": "dft", "energy_above_hull_meV_per_atom": 24, "magnetic_order": "antiferromagnetic"}, "notes_on_the_results": {"notes": ["The plasma frequency is 5.61 eV along c, 4.73 along a and 3.58 along b, with a root mean square of 4.72. On their own k-mesh, these sums have 0.25 states per eV and atom at the Fermi level.", "The resistivity times λ is 12.2 × 10⁻¹⁶ Ω m² along c, 16.4 along a and 25.3 along b, with a harmonic mean of 16.4."]}, "run_times": {"this_property": ["r²SCAN single point with band energies, 20 runs (24 atoms, 270 k-points, spin-polarised): from 27 s (bands at 48 k-points) to 4.3 min (bands at 248 k-points) on 16 vCPUs, summing to 31 min.", "BoltzTraP2, band interpolation and Boltzmann transport, 5 runs (24 atoms, 22 bands): from 6 s (48 irreducible k-points) to 31 s (1,884 irreducible k-points) on 4 vCPUs, summing to 70 s.", "Together these used 8.3 vCPU-hours."]}}